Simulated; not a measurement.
{"formula": "Ba4CrNb3O12", "space_group": "Im-3m", "property": "optical response and colour of a metal", "method": {"name": "r²SCAN+U (U = 1 eV on Cr)", "program": "dft", "known_error": "In our tests on 21 metals, its reflectance near 633 nm missed the measured one by 4 percentage points in the median, but by 19 to 28 in copper, TiN and AuAl₂, and in an earlier test by 38 in VN."}, "notes": ["The spectrum is that of independent particles, without local fields or spin–orbit coupling. The free electrons' damping isn't calculated, but taken as 0.1 eV. The transitions between bands are smeared by 0.1 eV, and their lifetimes, which would smooth peaks and dips, are left out.", "A reflectance is a flat surface's at normal incidence, and the colour is that of its mirror reflection in daylight. They and ε are means over polarisations. The film is free-standing and has that mean ε, and the sunlight is AM1.5G. The sphere is far smaller than the wavelength, and a value for a range is a mean over photon energy. The dip is the lowest clear local minimum from 390 to 750 nm, and its place is only rough.", "These are the figures of the magnetic order that is given, and can change much with that order. The plasma energy and colour can be far off if the moments are false.", "The lowest plasmon is taken as the first energy at which ε₁ rises through zero with an ε₂ under 2, or under 5 if that zero is sharp. The strongest peak of energy loss can lie far higher.", "The remaining notes are on the crystal's structure and ground state.", "r²SCAN+U can choose the wrong magnetic order, or give one to a crystal that really has none."], "caution": "The crystal's structure or ground state is in some doubt; see the notes after the results.", "values": {"unscreened_plasma_energy_of_free_electrons_eV": 2.31, "lowest_plasmon_eV": 1.44, "interband_onset_eV": null, "width_of_clear_window_above_plasmon_eV": 0.0, "reflectance_percent": {"450 nm": 15, "550 nm": 10, "633 nm": 7, "650 nm": 6}, "permittivity_at_633_nm": {"ε1": 2.9, "ε2": 0.27}, "dip_in_reflectance": {"wavelength_nm": 750, "reflectance_percent": 2}, "interband_ε2": {"0.5 eV": 1.2, "0.75 eV": 14, "1 eV": 5.7, "1.25 eV": 2.0, "1.5 eV": 0.91, "2 eV": 0.2, "3 eV": 0.25, "5 eV": 4.9}, "colour_CIELAB": {"L*": 38, "a*": -2, "b*": -13, "C*": 13}, "sunlight_absorbed_by_an_opaque_piece_percent": 77, "daylight_through_a_10_nm_film_percent": 95, "absorption_of_a_small_sphere_in_water_um2_per_um3": {"400 to 700 nm": 1.1, "700 to 1350 nm": 18}, "mean_interband_ε2_from_800_to_2500_nm": 5.4}, "structure": {"cell": {"a": 8.139}, "sites": [["Ba", "8c", 0.25, 0.25, 0.25], ["Cr", "2a", 0, 0, 0], ["Nb", "6b", 0, 0.5, 0.5], ["O", "12d", 0.25, 0, 0.5], ["O", "12e", 0.2513, 0, 0]], "relaxed_in": "r²SCAN+U (U = 1 eV on Cr)", "starting_structure": "a calculated one from the Alexandria database"}, "ground_state": {"method": "r²SCAN+U", "program": "dft", "energy_above_hull_meV_per_atom": 16, "magnetic_order": "ferrimagnetic"}, "notes_on_the_results": {"notes": ["The mean ε₁ first rises through zero at 0.59 eV, but with an ε₂ of 8.3 that is too damped to count as a plasmon. The lowest zero that is sharp, or has little loss, is the plasmon at 1.44 eV.", "Up to 8 eV, the mean ε₂ of the transitions between bands has local peaks of 13 at 0.8 eV, 4.4 at 3.3 eV and 6.4 at 5.8 eV. It is already over 1 at 0.3 eV, the lowest energy that is looked at, so no onset is given. But it falls under 1 higher up. Counting only energies below 5 eV, it stays there longest from 1.48 eV, and that stretch ends at 3.10 eV. It is over 1 at the plasmon, so no clear window, in which it would stay under 1, opens there.", "Between 0.5 and 5 eV, a small sphere of it in water absorbs with its most prominent peak at 1.20 eV, where its cross-section for each volume is 41 μm² per μm³ and ε is −2.4 + 2.7i. The sphere's plasmon needs ε₁ near −3.5 and a small ε₂.", "The remaining notes are on the crystal's structure and ground state.", "The lowest calculated mixture of competing phases rests on the fitted energy of Cr, with which that metal's compounds are usually off by 0.1 eV for each of its atoms, and seldom by over 0.3. Alloys and other metal-rich compounds of Cr are left out in r²SCAN+U, and one of them might lower the mixture.", "The ground state's Fermi level lies about 0.9 eV above a gap of about 1.7 eV, with 2 electrons between them for every 20 atoms.", "The crystal comes out as a metal with its U, which suits insulators: a U favours moments, and an order of charges or orbitals that would open a gap can be missed."]}, "run_times": {"this_property": ["r²SCAN+U single point with independent-particle optics (20 atoms, 7×7×7 k-mesh, 207 bands, k·p interpolation between the k-points, spin-polarised): 56 s on 16 vCPUs (AMD EPYC)."]}}